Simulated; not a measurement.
{"formula": "V2SbO6", "space_group": "P4_2nm", "property": "electric field gradients and quadrupole couplings", "method": {"name": "r²SCAN+U (U = 1 eV on V)", "program": "dft", "known_error": "In our tests on 74 crystals, none a known magnet or with a U, 83 quadrupole couplings lay typically 10% from the measured ones, but small ones can be far off, and in four salts with nearly degenerate d orbitals Fe's Mössbauer splittings were mostly 1.6 to 3 times too large."}, "notes": ["The gradients are for atoms at rest. Vzz is the tensor's principal value of largest size. A coupling is the size of eQVzz/h, for the isotope's tabulated quadrupole moment Q (Stone, IAEA, INDC(NDS)-0833, 2021). A site's number counts its element's sites in the structure's order.", "Spin–orbit coupling is left out, which can move the gradients at and beside Sb. In our tests it moved some heavy elements' by next to nothing, and Bi's in Bi₂Se₃ by over half.", "The gradients are those of the magnetic state, whose order, uneven filling of the orbitals or slight distortion can give a site a gradient or an asymmetry that the structure's symmetry forbids. Where it makes a site's atoms differ, the largest is given. An NQR line leaves out the hyperfine field of that order, which would split it.", "The remaining notes are on the crystal's structure and ground state.", "In our tests on oxides, the gap in r²SCAN with a U missed measured ones by 0.5 eV on average, and was about as often too wide as too narrow.", "r²SCAN+U can choose the wrong magnetic order, or give one to a crystal that really has none.", "With a U, an order of the d orbitals can distort a crystal far more than it really does."], "caution": "Some of these results are doubtful; see the notes after them.", "values": {"sites": {"V1": {"Vzz_1e21_V_per_m2": 7.55, "asymmetry": 0.01, "isotope": "51V", "quadrupole_coupling_size_MHz": 9.49, "highest_NQR_line_MHz": 2.03}, "V2": {"Vzz_1e21_V_per_m2": -7.85, "asymmetry": 0.43, "isotope": "51V", "quadrupole_coupling_size_MHz": 9.88, "highest_NQR_line_MHz": 2.08}, "Sb": {"Vzz_1e21_V_per_m2": 5.58, "asymmetry": 0.42, "Vzz_axis": "at right angles to c", "isotope": "121Sb", "quadrupole_coupling_size_MHz": 73.3, "highest_NQR_line_MHz": 21.3}, "O1": {"Vzz_1e21_V_per_m2": 7.77, "asymmetry": 0.67, "isotope": "17O", "quadrupole_coupling_size_MHz": 4.81, "highest_NQR_line_MHz": 1.34}, "O2": {"Vzz_1e21_V_per_m2": 6.3, "asymmetry": 0.9, "isotope": "17O", "quadrupole_coupling_size_MHz": 3.9, "highest_NQR_line_MHz": 1.05}, "O3": {"Vzz_1e21_V_per_m2": 7.21, "asymmetry": 0.93, "isotope": "17O", "quadrupole_coupling_size_MHz": 4.46, "highest_NQR_line_MHz": 1.19}}}, "structure": {"cell": {"a": 4.559, "c": 9.171}, "sites": [["V", "2a", 0, 0, 0], ["V", "2a", 0, 0, 0.3318], ["Sb", "2a", 0, 0, 0.6657], ["O", "4c", 0.1946, 0.1946, 0.1622], ["O", "4c", 0.1945, 0.1945, 0.8346], ["O", "4c", 0.2034, 0.2034, 0.5006]], "relaxed_in": "r²SCAN+U (U = 1 eV on V)", "starting_structure": "a guess, made by putting other elements into another crystal's structure, and relaxing or resizing it with learned potentials"}, "ground_state": {"method": "r²SCAN+U", "program": "dft", "energy_above_hull_meV_per_atom": 0, "magnetic_order": "antiferromagnetic", "kind_of_order_is_decided_in_this_method": false}, "notes_on_the_results": {"notes": ["By Löwdin's projections, Sb's p orbital along the axis of Vzz holds 0.57 electrons, and the two across it 0.58 each on average. These counts move charge from anions to cations, so they compare only between sites with like neighbours, and to about 0.03 electron. In our tests an imbalance of under 0.2 electron followed the gradient poorly.", "Where the asymmetry is near 1, Vzz's sign and axis say little.", "The remaining notes are on the crystal's structure and ground state.", "The crystal's structure is within 0.1 Å of space group P4_2/mnm.", "The crystal's relaxation began in space group P4_2/mnm with 18 atoms in the primitive cell, and didn't keep that symmetry.", "The magnetic order is undecided, since the lowest states are too close to rank with confidence.", "The gap depends on the order: in r²SCAN+U and on the same k-points, another state, with a net moment of 3.0 μB per formula unit, has a gap that is 0.10 eV narrower.", "The electrons with a U may settle in several states, and this is the lowest that a search found in this cell."]}, "run_times": {"this_property": ["r²SCAN+U single point with electric field gradients (18 atoms, 192 k-points, spin-polarised): 27 s on 16 vCPUs (AMD EPYC).", "r²SCAN+U single point (18 atoms, 192 k-points, spin-polarised): 29 s on 16 vCPUs (AMD EPYC).", "Together these used 15 vCPU-minutes."]}}